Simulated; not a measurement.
{"material": "amorphous Y₂Zr₂O₇ on 4H-SiC", "family": "amorphous insulators on GaN and silicon carbide", "design": {"channel": "4H-SiC", "host": "Zr", "guest": "Y", "share": 0.5, "nitrogen": 0}, "what": "one periodic stack of amorphous Y₂Zr₂O₇ and 4H-SiC(0001), with two interfaces", "formula": "Y16Zr16C120H24O68Si120", "method": "Quenched from the melt with the learned potential PET-MAD, and partly relaxed in r²SCAN with the channel's inner planes held. The barriers use this stack's line-up, HSE06 edges for the channel, and dielectric-dependent PBE0 edges for the vibrating glass. The channel is two mirrored halves, whose backs are capped with hydrogen and face each other across a gap.", "check_against_measurements": {"summary": "Barriers for holes were compared with 18 photoemission values from three groups, mostly of simple oxides on GaN. A change of insulator within one group's values was 0.63 eV off, against 1.03 eV for predicting no change, but among the metal oxides alone it was hardly better than predicting no change. Barriers for electrons failed the same check (1.6 eV off, no better than no change), and oxynitrides, the interface's own dipole and the other properties are unchecked.", "properties": {"barrier for holes": {"bar": "missed, with an error in a change of 0.63 eV, where 0.5 was allowed and predicting no change gives 1.03", "least_change_taken_as_resolved": "0.65 eV"}}, "failed": {"barrier for electrons": "an error in a change of 1.63 eV, against a bar of 0.50 and 1.60 for predicting no change"}}, "known_limit": "Against 12 measured cases on GaN and SiC, ten of this method's conduction edges were within about 0.8 eV, as often high as low. MgO's was about 3 eV too low, and that of an oxide of Al and Ti 1.5 eV too high. So a change in the barrier for electrons between insulators was no better than predicting none.", "caveats": ["By our own rule, a cell is partly crystallised if its cations' strongest Bragg peak is over half a perfect crystal's. Glassy ones have 0.15 to 0.4 of it, and some lie between.", "The hybrid's gaps of these glasses can miss those of real films by about 2 eV either way. Silica's is 9.9 eV against a measured 8.9 (Afanas'ev and Stesmans, 2000), and MgO's barriers on GaN are 2.3 eV for holes and 0.1 for electrons, against a measured 1.2 and 2.8 (Supardan and colleagues, 2019)."], "quench_ps": 13.8, "partly_crystallised": false, "strongest_bragg_peak_of_the_cations": 0.312, "barriers_ev": {"electrons": 0.283, "holes": 2.306}, "r2scan_gap_at_one_k_point_ev": 2.953, "largest_force_left_ev_angstrom": 0.355, "structure_from_learned_potential": {"lattice_angstrom": [[9.228, 5.328, 0.0], [-9.228, 5.328, 0.0], [0.0, 0.0, 43.923]], "sites_fractional": [["Si", 0.0035, 0.5003, 0.6239], ["Si", 0.1663, 0.8298, 0.6233], ["Si", 0.004, 0.0026, 0.6249], ["Si", 0.169, 0.3355, 0.6222], ["Si", 0.3334, 0.6673, 0.6251], ["Si", 0.3359, 0.1741, 0.622], ["Si", 0.5051, 0.5041, 0.6234], ["Si", 0.6675, 0.8377, 0.6255], ["Si", 0.4973, 0.0026, 0.6247], ["Si", 0.6685, 0.3366, 0.6251], ["Si", 0.8342, 0.668, 0.6256], ["Si", 0.8354, 0.1683, 0.6225], ["C", 0.168, 0.6659, 0.6091], ["C", 0.3314, 0.002, 0.6099], ["C", 0.1673, 0.1686, 0.6089], ["C", 0.3365, 0.5029, 0.6098], ["C", 0.4991, 0.8355, 0.6109], ["C", 0.5042, 0.3373, 0.6089], ["C", 0.6699, 0.6712, 0.6103], ["C", 0.836, 0.0014, 0.6099], ["C", 0.6665, 0.168, 0.6102], ["C", 0.8362, 0.502, 0.6107], ["C", 0.0008, 0.8337, 0.6106], ["C", 0.002, 0.3348, 0.6089], ["Si", 0.1668, 0.6664, 0.5665], ["Si", 0.3329, 0.0001, 0.5667], ["Si", 0.1663, 0.1666, 0.5662], ["Si", 0.3341, 0.5009, 0.5667], ["Si", 0.4998, 0.8337, 0.5673], ["Si", 0.5011, 0.3342, 0.5663], ["Si", 0.6675, 0.6677, 0.5671], ["Si", 0.8336, 0.9998, 0.5669], ["Si", 0.6663, 0.1667, 0.5669], ["Si", 0.8337, 0.5005, 0.5672], ["Si", 0.9996, 0.8331, 0.5671], ["Si", 0.0002, 0.3337, 0.5662], ["C", 0.1667, 0.5, 0.5524], ["C", 0.3333, 0.8333, 0.5524], ["C", 0.1667, 1.0, 0.5524], ["C", 0.3333, 0.3333, 0.5524], ["C", 0.5, 0.6667, 0.5524], ["C", 0.5, 0.1667, 0.5524], ["C", 0.6667, 0.5, 0.5524], ["C", 0.8333, 0.8333, 0.5524], ["C", 0.6667, 1.0, 0.5524], ["C", 0.8333, 0.3333, 0.5524], ["C", 0.0, 0.6667, 0.5524], ["C", 0.0, 0.1667, 0.5524], ["Si", 0.1667, 0.5, 0.5093], ["Si", 0.3333, 0.8333, 0.5093], ["Si", 0.1667, 1.0, 0.5093], ["Si", 0.3333, 0.3333, 0.5093], ["Si", 0.5, 0.6667, 0.5093], ["Si", 0.5, 0.1667, 0.5093], ["Si", 0.6667, 0.5, 0.5093], ["Si", 0.8333, 0.8333, 0.5093], ["Si", 0.6667, 1.0, 0.5093], ["Si", 0.8333, 0.3333, 0.5093], ["Si", 0.0, 0.6667, 0.5093], ["Si", 0.0, 0.1667, 0.5093], ["C", 0.1667, 0.6667, 0.4949], ["C", 0.3333, 0.0, 0.4949], ["C", 0.1667, 0.1667, 0.4949], ["C", 0.3333, 0.5, 0.4949], ["C", 0.5, 0.8333, 0.4949], ["C", 0.5, 0.3333, 0.4949], ["C", 0.6667, 0.6667, 0.4949], ["C", 0.8333, 0.0, 0.4949], ["C", 0.6667, 0.1667, 0.4949], ["C", 0.8333, 0.5, 0.4949], ["C", 0.0, 0.8333, 0.4949], ["C", 0.0, 0.3333, 0.4949], ["Si", 0.1667, 0.6667, 0.4519], ["Si", 0.3333, 0.0, 0.4519], ["Si", 0.1667, 0.1667, 0.4519], ["Si", 0.3333, 0.5, 0.4519], ["Si", 0.5, 0.8333, 0.4519], ["Si", 0.5, 0.3333, 0.4519], ["Si", 0.6667, 0.6667, 0.4519], ["Si", 0.8333, 0.0, 0.4519], ["Si", 0.6667, 0.1667, 0.4519], ["Si", 0.8333, 0.5, 0.4519], ["Si", 0.0, 0.8333, 0.4519], ["Si", 0.0, 0.3333, 0.4519], ["C", 1.0, 0.5, 0.4377], ["C", 0.1667, 0.8333, 0.4377], ["C", 0.0, 0.0, 0.4377], ["C", 0.1667, 0.3333, 0.4377], ["C", 0.3333, 0.6667, 0.4377], ["C", 0.3333, 0.1667, 0.4377], ["C", 0.5, 0.5, 0.4377], ["C", 0.6667, 0.8333, 0.4377], ["C", 0.5, 1.0, 0.4377], ["C", 0.6667, 0.3333, 0.4377], ["C", 0.8333, 0.6667, 0.4377], ["C", 0.8333, 0.1667, 0.4377], ["Si", 1.0, 0.5, 0.3946], ["Si", 0.1667, 0.8333, 0.3946], ["Si", 0.0, 0.0, 0.3946], ["Si", 0.1667, 0.3333, 0.3946], ["Si", 0.3333, 0.6667, 0.3946], ["Si", 0.3333, 0.1667, 0.3946], ["Si", 0.5, 0.5, 0.3946], ["Si", 0.6667, 0.8333, 0.3946], ["Si", 0.5, 1.0, 0.3946], ["Si", 0.6667, 0.3333, 0.3946], ["Si", 0.8333, 0.6667, 0.3946], ["Si", 0.8333, 0.1667, 0.3946], ["C", 0.1667, 0.6667, 0.3803], ["C", 0.3333, 0.0, 0.3803], ["C", 0.1667, 0.1667, 0.3803], ["C", 0.3333, 0.5, 0.3803], ["C", 0.5, 0.8333, 0.3803], ["C", 0.5, 0.3333, 0.3803], ["C", 0.6667, 0.6667, 0.3803], ["C", 0.8333, 0.0, 0.3803], ["C", 0.6667, 0.1667, 0.3803], ["C", 0.8333, 0.5, 0.3803], ["C", 0.0, 0.8333, 0.3803], ["C", 0.0, 0.3333, 0.3803], ["H", 0.1667, 0.6667, 0.3559], ["H", 0.3333, 0.0, 0.3559], ["H", 0.1667, 0.1667, 0.3559], ["H", 0.3333, 0.5, 0.3559], ["H", 0.5, 0.8333, 0.3559], ["H", 0.5, 0.3333, 0.3559], ["H", 0.6667, 0.6667, 0.3559], ["H", 0.8333, 0.0, 0.3559], ["H", 0.6667, 0.1667, 0.3559], ["H", 0.8333, 0.5, 0.3559], ["H", 0.0, 0.8333, 0.3559], ["H", 0.0, 0.3333, 0.3559], ["Si", 0.0066, 0.5053, 0.0001], ["Si", 0.1654, 0.8371, 0.9989], ["Si", 0.9954, 0.999, 0.9993], ["Si", 0.1635, 0.3354, 0.9994], ["Si", 0.3351, 0.6731, 0.0014], ["Si", 0.3313, 0.1736, 0.9997], ["Si", 0.4983, 0.5059, 0.0028], ["Si", 0.6684, 0.8325, 0.0009], ["Si", 0.4946, 0.0058, 0.9989], ["Si", 0.6614, 0.339, 0.9985], ["Si", 0.8342, 0.6655, 0.9995], ["Si", 0.8329, 0.1727, 0.9976], ["C", 0.1683, 0.6724, 0.0145], ["C", 0.3307, 0.0053, 0.014], ["C", 0.163, 0.1684, 0.0134], ["C", 0.3288, 0.5024, 0.0149], ["C", 0.5024, 0.84, 0.0137], ["C", 0.4979, 0.3368, 0.0147], ["C", 0.6691, 0.6682, 0.0154], ["C", 0.832, 0.0049, 0.0134], ["C", 0.6651, 0.1713, 0.012], ["C", 0.8342, 0.4992, 0.0134], ["C", 0.9984, 0.8345, 0.0139], ["C", 0.9985, 0.3349, 0.0139], ["Si", 0.1667, 0.6677, 0.0574], ["Si", 0.3328, 0.0009, 0.057], ["Si", 0.1659, 0.1668, 0.0569], ["Si", 0.3319, 0.5, 0.0577], ["Si", 0.5006, 0.8349, 0.0572], ["Si", 0.4999, 0.3334, 0.0575], ["Si", 0.6677, 0.6672, 0.0578], ["Si", 0.8333, 0.0014, 0.0569], ["Si", 0.6667, 0.1676, 0.0564], ["Si", 0.8334, 0.4995, 0.0569], ["Si", 0.9998, 0.8336, 0.0569], ["Si", 0.9994, 0.3331, 0.0571], ["C", 0.1667, 0.5, 0.0715], ["C", 0.3333, 0.8333, 0.0715], ["C", 0.1667, 1.0, 0.0715], ["C", 0.3333, 0.3333, 0.0715], ["C", 0.5, 0.6667, 0.0715], ["C", 0.5, 0.1667, 0.0715], ["C", 0.6667, 0.5, 0.0715], ["C", 0.8333, 0.8333, 0.0715], ["C", 0.6667, 1.0, 0.0715], ["C", 0.8333, 0.3333, 0.0715], ["C", 0.0, 0.6667, 0.0715], ["C", 0.0, 0.1667, 0.0715], ["Si", 0.1667, 0.5, 0.1146], ["Si", 0.3333, 0.8333, 0.1146], ["Si", 0.1667, 1.0, 0.1146], ["Si", 0.3333, 0.3333, 0.1146], ["Si", 0.5, 0.6667, 0.1146], ["Si", 0.5, 0.1667, 0.1146], ["Si", 0.6667, 0.5, 0.1146], ["Si", 0.8333, 0.8333, 0.1146], ["Si", 0.6667, 1.0, 0.1146], ["Si", 0.8333, 0.3333, 0.1146], ["Si", 0.0, 0.6667, 0.1146], ["Si", 0.0, 0.1667, 0.1146], ["C", 0.1667, 0.6667, 0.129], ["C", 0.3333, 0.0, 0.129], ["C", 0.1667, 0.1667, 0.129], ["C", 0.3333, 0.5, 0.129], ["C", 0.5, 0.8333, 0.129], ["C", 0.5, 0.3333, 0.129], ["C", 0.6667, 0.6667, 0.129], ["C", 0.8333, 0.0, 0.129], ["C", 0.6667, 0.1667, 0.129], ["C", 0.8333, 0.5, 0.129], ["C", 0.0, 0.8333, 0.129], ["C", 0.0, 0.3333, 0.129], ["Si", 0.1667, 0.6667, 0.172], ["Si", 0.3333, 0.0, 0.172], ["Si", 0.1667, 0.1667, 0.172], ["Si", 0.3333, 0.5, 0.172], ["Si", 0.5, 0.8333, 0.172], ["Si", 0.5, 0.3333, 0.172], ["Si", 0.6667, 0.6667, 0.172], ["Si", 0.8333, 0.0, 0.172], ["Si", 0.6667, 0.1667, 0.172], ["Si", 0.8333, 0.5, 0.172], ["Si", 0.0, 0.8333, 0.172], ["Si", 0.0, 0.3333, 0.172], ["C", 1.0, 0.5, 0.1862], ["C", 0.1667, 0.8333, 0.1862], ["C", 0.0, 0.0, 0.1862], ["C", 0.1667, 0.3333, 0.1862], ["C", 0.3333, 0.6667, 0.1862], ["C", 0.3333, 0.1667, 0.1862], ["C", 0.5, 0.5, 0.1862], ["C", 0.6667, 0.8333, 0.1862], ["C", 0.5, 1.0, 0.1862], ["C", 0.6667, 0.3333, 0.1862], ["C", 0.8333, 0.6667, 0.1862], ["C", 0.8333, 0.1667, 0.1862], ["Si", 1.0, 0.5, 0.2293], ["Si", 0.1667, 0.8333, 0.2293], ["Si", 0.0, 0.0, 0.2293], ["Si", 0.1667, 0.3333, 0.2293], ["Si", 0.3333, 0.6667, 0.2293], ["Si", 0.3333, 0.1667, 0.2293], ["Si", 0.5, 0.5, 0.2293], ["Si", 0.6667, 0.8333, 0.2293], ["Si", 0.5, 1.0, 0.2293], ["Si", 0.6667, 0.3333, 0.2293], ["Si", 0.8333, 0.6667, 0.2293], ["Si", 0.8333, 0.1667, 0.2293], ["C", 0.1667, 0.6667, 0.2437], ["C", 0.3333, 0.0, 0.2437], ["C", 0.1667, 0.1667, 0.2437], ["C", 0.3333, 0.5, 0.2437], ["C", 0.5, 0.8333, 0.2437], ["C", 0.5, 0.3333, 0.2437], ["C", 0.6667, 0.6667, 0.2437], ["C", 0.8333, 0.0, 0.2437], ["C", 0.6667, 0.1667, 0.2437], ["C", 0.8333, 0.5, 0.2437], ["C", 0.0, 0.8333, 0.2437], ["C", 0.0, 0.3333, 0.2437], ["H", 0.1667, 0.6667, 0.268], ["H", 0.3333, 0.0, 0.268], ["H", 0.1667, 0.1667, 0.268], ["H", 0.3333, 0.5, 0.268], ["H", 0.5, 0.8333, 0.268], ["H", 0.5, 0.3333, 0.268], ["H", 0.6667, 0.6667, 0.268], ["H", 0.8333, 0.0, 0.268], ["H", 0.6667, 0.1667, 0.268], ["H", 0.8333, 0.5, 0.268], ["H", 0.0, 0.8333, 0.268], ["H", 0.0, 0.3333, 0.268], ["Zr", 0.2809, 0.8337, 0.7571], ["O", 0.1699, 0.8442, 0.962], ["Y", 0.8386, 0.3792, 0.9347], ["O", 0.9777, 0.684, 0.8627], ["O", 0.0189, 0.4952, 0.6616], ["O", 0.6696, 0.8173, 0.9638], ["Y", 0.5247, 0.6827, 0.7423], ["O", 0.463, 0.0453, 0.7254], ["O", 0.4145, 0.9488, 0.7943], ["O", 0.5635, 0.8104, 0.8505], ["O", 0.6406, 0.4403, 0.7799], ["O", 0.3455, 0.723, 0.7267], ["O", 0.3333, 0.1904, 0.9619], ["O", 0.4806, 0.2658, 0.8366], ["O", 0.0601, 0.9655, 0.9076], ["Zr", 0.0125, 0.3263, 0.6917], ["O", 0.9826, 0.3962, 0.8256], ["O", 0.5534, 0.019, 0.8951], ["O", 0.338, 0.2372, 0.781], ["O", 0.3369, 0.1932, 0.6595], ["Zr", 0.1663, 0.202, 0.7522], ["O", 0.4897, 0.5114, 0.9662], ["O", 0.1727, 0.337, 0.6602], ["O", 0.9813, 0.9929, 0.962], ["O", 0.8817, 0.6239, 0.7335], ["Zr", 0.7386, 0.0104, 0.8702], ["O", 0.0958, 0.2886, 0.7827], ["Y", 0.8067, 0.7795, 0.9295], ["O", 0.6255, 0.8534, 0.7805], ["O", 0.2154, 0.6309, 0.8474], ["Y", 0.4466, 0.5705, 0.8715], ["O", 0.834, 0.8673, 0.8604], ["O", 0.1311, 0.646, 0.7751], ["O", 0.4131, 0.5458, 0.7802], ["O", 0.6502, 0.3492, 0.9605], ["O", 0.8351, 0.6559, 0.9626], ["Zr", 0.6418, 0.0433, 0.7969], ["Zr", 0.5732, 0.2162, 0.8711], ["Zr", 0.7209, 0.5563, 0.7007], ["O", 0.705, 0.364, 0.7198], ["O", 0.3729, 0.7007, 0.9035], ["O", 0.4523, 0.2201, 0.9055], ["O", 0.0147, 0.0083, 0.662], ["O", 0.1568, 0.8203, 0.7194], ["O", 0.672, 0.8497, 0.6621], ["O", 0.1835, 0.3391, 0.7178], ["O", 0.8436, 0.1777, 0.66], ["O", 0.168, 0.9397, 0.7719], ["Y", 0.3823, 0.8422, 0.8626], ["O", 0.0047, 0.0166, 0.7347], ["O", 0.1707, 0.815, 0.6608], ["Zr", 0.4858, 0.4299, 0.8063], ["O", 0.9429, 0.1776, 0.8781], ["O", 0.2674, 0.9618, 0.8625], ["Y", 0.5167, 0.2518, 0.7498], ["O", 0.5078, 0.4997, 0.6607], ["Zr", 0.2221, 0.5243, 0.9331], ["Y", 0.2973, 0.0126, 0.6902], ["O", 0.4845, 0.0145, 0.6619], ["Y", 0.66, 0.1661, 0.6924], ["Zr", 0.4803, 0.3958, 0.9314], ["Y", 0.2844, 0.0147, 0.9314], ["Zr", 0.0393, 0.8944, 0.865], ["Y", 0.8766, 0.4453, 0.7581], ["O", 0.6065, 0.0849, 0.8412], ["Y", 0.0472, 0.217, 0.8323], ["O", 0.3438, 0.6815, 0.9637], ["O", 0.6119, 0.5718, 0.9065], ["Y", 0.2978, 0.0625, 0.8148], ["O", 0.8421, 0.1909, 0.959], ["O", 0.7749, 0.3631, 0.8837], ["O", 0.8524, 0.166, 0.7151], ["O", 0.0282, 0.509, 0.9626], ["O", 0.4788, 0.0065, 0.9614], ["O", 0.3129, 0.4155, 0.9107], ["Zr", 0.1789, 0.6665, 0.6926], ["O", 0.7495, 0.7593, 0.7214], ["Zr", 0.0013, 0.5114, 0.8623], ["Zr", 0.3464, 0.3538, 0.6885], ["O", 0.0373, 0.4877, 0.7186], ["Y", 0.5377, 0.8733, 0.9355], ["Zr", 0.7258, 0.8021, 0.8182], ["Zr", 0.9639, 0.8231, 0.7516], ["O", 0.8288, 0.6611, 0.663], ["O", 0.3185, 0.6595, 0.6625], ["O", 0.7035, 0.2142, 0.7721], ["O", 0.3182, 0.1955, 0.7193], ["O", 0.5134, 0.4837, 0.7188], ["O", 0.156, 0.3381, 0.9613], ["Y", 0.8445, 0.9624, 0.6937], ["O", 0.8624, 0.7852, 0.7904], ["O", 0.6683, 0.34, 0.6622], ["O", 0.8093, 0.0393, 0.8218], ["O", 0.0521, 0.469, 0.905], ["Y", 0.9943, 0.1424, 0.9276], ["O", 0.2943, 0.4106, 0.836], ["Y", 0.211, 0.5225, 0.8024], ["O", 0.0996, 0.0441, 0.8314], ["O", 0.6067, 0.5974, 0.8341], ["O", 0.762, 0.9545, 0.9132]]}, "structure_after_r2scan": {"lattice_angstrom": [[9.228, 5.328, 0.0], [-9.228, 5.328, 0.0], [0.0, 0.0, 43.923]], "sites_fractional": [["Si", 0.9974, 0.5013, 0.6234], ["Si", 0.1617, 0.8279, 0.624], ["Si", 0.0026, 0.008, 0.6242], ["Si", 0.1713, 0.3365, 0.6228], ["Si", 0.3292, 0.6659, 0.6247], ["Si", 0.3325, 0.1657, 0.622], ["Si", 0.4981, 0.5009, 0.6241], ["Si", 0.6665, 0.8389, 0.6264], ["Si", 0.4972, 0.0009, 0.6239], ["Si", 0.6648, 0.3368, 0.6245], ["Si", 0.8307, 0.666, 0.6256], ["Si", 0.8339, 0.1709, 0.6233], ["C", 0.1647, 0.6654, 0.609], ["C", 0.3299, 0.9975, 0.6096], ["C", 0.1681, 0.1692, 0.6087], ["C", 0.3342, 0.5035, 0.6094], ["C", 0.4982, 0.8336, 0.6111], ["C", 0.4988, 0.3343, 0.6093], ["C", 0.6659, 0.6698, 0.6115], ["C", 0.8329, 0.0028, 0.6101], ["C", 0.6653, 0.1689, 0.6104], ["C", 0.8318, 0.5018, 0.6098], ["C", 0.9974, 0.8352, 0.6112], ["C", 0.002, 0.3358, 0.6099], ["Si", 0.1664, 0.6663, 0.5665], ["Si", 0.3326, 0.9991, 0.5666], ["Si", 0.1667, 0.167, 0.5661], ["Si", 0.3335, 0.5008, 0.5666], ["Si", 0.4997, 0.833, 0.5673], ["Si", 0.5, 0.3336, 0.5665], ["Si", 0.6667, 0.6675, 0.5675], ["Si", 0.8329, 0.0, 0.567], ["Si", 0.6663, 0.167, 0.5669], ["Si", 0.833, 0.5005, 0.5668], ["Si", 0.9991, 0.8334, 0.5673], ["Si", 0.0006, 0.3338, 0.5666], ["C", 0.1667, 0.5, 0.5524], ["C", 0.3333, 0.8333, 0.5524], ["C", 0.1667, 1.0, 0.5524], ["C", 0.3333, 0.3333, 0.5524], ["C", 0.5, 0.6667, 0.5524], ["C", 0.5, 0.1667, 0.5524], ["C", 0.6667, 0.5, 0.5524], ["C", 0.8333, 0.8333, 0.5524], ["C", 0.6667, 1.0, 0.5524], ["C", 0.8333, 0.3333, 0.5524], ["C", 0.0, 0.6667, 0.5524], ["C", 0.0, 0.1667, 0.5524], ["Si", 0.1667, 0.5, 0.5093], ["Si", 0.3333, 0.8333, 0.5093], ["Si", 0.1667, 1.0, 0.5093], ["Si", 0.3333, 0.3333, 0.5093], ["Si", 0.5, 0.6667, 0.5093], ["Si", 0.5, 0.1667, 0.5093], ["Si", 0.6667, 0.5, 0.5093], ["Si", 0.8333, 0.8333, 0.5093], ["Si", 0.6667, 1.0, 0.5093], ["Si", 0.8333, 0.3333, 0.5093], ["Si", 0.0, 0.6667, 0.5093], ["Si", 0.0, 0.1667, 0.5093], ["C", 0.1667, 0.6667, 0.4949], ["C", 0.3333, 0.0, 0.4949], ["C", 0.1667, 0.1667, 0.4949], ["C", 0.3333, 0.5, 0.4949], ["C", 0.5, 0.8333, 0.4949], ["C", 0.5, 0.3333, 0.4949], ["C", 0.6667, 0.6667, 0.4949], ["C", 0.8333, 0.0, 0.4949], ["C", 0.6667, 0.1667, 0.4949], ["C", 0.8333, 0.5, 0.4949], ["C", 0.0, 0.8333, 0.4949], ["C", 0.0, 0.3333, 0.4949], ["Si", 0.1667, 0.6667, 0.4519], ["Si", 0.3333, 0.0, 0.4519], ["Si", 0.1667, 0.1667, 0.4519], ["Si", 0.3333, 0.5, 0.4519], ["Si", 0.5, 0.8333, 0.4519], ["Si", 0.5, 0.3333, 0.4519], ["Si", 0.6667, 0.6667, 0.4519], ["Si", 0.8333, 0.0, 0.4519], ["Si", 0.6667, 0.1667, 0.4519], ["Si", 0.8333, 0.5, 0.4519], ["Si", 0.0, 0.8333, 0.4519], ["Si", 0.0, 0.3333, 0.4519], ["C", 1.0, 0.5, 0.4377], ["C", 0.1667, 0.8333, 0.4377], ["C", 0.0, 0.0, 0.4377], ["C", 0.1667, 0.3333, 0.4377], ["C", 0.3333, 0.6667, 0.4377], ["C", 0.3333, 0.1667, 0.4377], ["C", 0.5, 0.5, 0.4377], ["C", 0.6667, 0.8333, 0.4377], ["C", 0.5, 1.0, 0.4377], ["C", 0.6667, 0.3333, 0.4377], ["C", 0.8333, 0.6667, 0.4377], ["C", 0.8333, 0.1667, 0.4377], ["Si", 1.0, 0.5, 0.3946], ["Si", 0.1667, 0.8333, 0.3946], ["Si", 0.0, 0.0, 0.3946], ["Si", 0.1667, 0.3333, 0.3946], ["Si", 0.3333, 0.6667, 0.3946], ["Si", 0.3333, 0.1667, 0.3946], ["Si", 0.5, 0.5, 0.3946], ["Si", 0.6667, 0.8333, 0.3946], ["Si", 0.5, 1.0, 0.3946], ["Si", 0.6667, 0.3333, 0.3946], ["Si", 0.8333, 0.6667, 0.3946], ["Si", 0.8333, 0.1667, 0.3946], ["C", 0.1667, 0.6667, 0.3803], ["C", 0.3333, 0.0, 0.3803], ["C", 0.1667, 0.1667, 0.3803], ["C", 0.3333, 0.5, 0.3803], ["C", 0.5, 0.8333, 0.3803], ["C", 0.5, 0.3333, 0.3803], ["C", 0.6667, 0.6667, 0.3803], ["C", 0.8333, 0.0, 0.3803], ["C", 0.6667, 0.1667, 0.3803], ["C", 0.8333, 0.5, 0.3803], ["C", 0.0, 0.8333, 0.3803], ["C", 0.0, 0.3333, 0.3803], ["H", 0.1667, 0.6667, 0.3559], ["H", 0.3333, 0.0, 0.3559], ["H", 0.1667, 0.1667, 0.3559], ["H", 0.3333, 0.5, 0.3559], ["H", 0.5, 0.8333, 0.3559], ["H", 0.5, 0.3333, 0.3559], ["H", 0.6667, 0.6667, 0.3559], ["H", 0.8333, 0.0, 0.3559], ["H", 0.6667, 0.1667, 0.3559], ["H", 0.8333, 0.5, 0.3559], ["H", 0.0, 0.8333, 0.3559], ["H", 0.0, 0.3333, 0.3559], ["Si", 0.0063, 0.5022, 0.0005], ["Si", 0.1657, 0.8324, 0.9997], ["Si", 0.9982, 0.9965, 0.9983], ["Si", 0.1636, 0.3294, 0.0006], ["Si", 0.3342, 0.6679, 0.0008], ["Si", 0.3331, 0.1678, 0.9996], ["Si", 0.4954, 0.5001, 0.0011], ["Si", 0.6703, 0.828, 0.0005], ["Si", 0.496, 0.9991, 0.9986], ["Si", 0.6643, 0.3348, 0.9997], ["Si", 0.8336, 0.6607, 1.0], ["Si", 0.8335, 0.1689, 0.9981], ["C", 0.1691, 0.6688, 0.0148], ["C", 0.3328, 0.001, 0.014], ["C", 0.1651, 0.1637, 0.0136], ["C", 0.3292, 0.4986, 0.0148], ["C", 0.5029, 0.8346, 0.0134], ["C", 0.4987, 0.3339, 0.0142], ["C", 0.6665, 0.6621, 0.0149], ["C", 0.8337, 0.0014, 0.013], ["C", 0.6651, 0.1663, 0.0123], ["C", 0.8347, 0.4963, 0.0143], ["C", 0.9982, 0.8315, 0.0138], ["C", 0.9989, 0.3313, 0.0143], ["Si", 0.167, 0.6671, 0.0574], ["Si", 0.3333, 0.0003, 0.057], ["Si", 0.1661, 0.1656, 0.0569], ["Si", 0.3321, 0.4996, 0.0576], ["Si", 0.5006, 0.8339, 0.0569], ["Si", 0.4999, 0.3333, 0.0573], ["Si", 0.6668, 0.6657, 0.0575], ["Si", 0.8337, 0.0007, 0.0566], ["Si", 0.6665, 0.1665, 0.0565], ["Si", 0.8336, 0.4991, 0.0572], ["Si", 0.9996, 0.8332, 0.0568], ["Si", 0.9994, 0.3326, 0.0572], ["C", 0.1667, 0.5, 0.0715], ["C", 0.3333, 0.8333, 0.0715], ["C", 0.1667, 1.0, 0.0715], ["C", 0.3333, 0.3333, 0.0715], ["C", 0.5, 0.6667, 0.0715], ["C", 0.5, 0.1667, 0.0715], ["C", 0.6667, 0.5, 0.0715], ["C", 0.8333, 0.8333, 0.0715], ["C", 0.6667, 1.0, 0.0715], ["C", 0.8333, 0.3333, 0.0715], ["C", 0.0, 0.6667, 0.0715], ["C", 0.0, 0.1667, 0.0715], ["Si", 0.1667, 0.5, 0.1146], ["Si", 0.3333, 0.8333, 0.1146], ["Si", 0.1667, 1.0, 0.1146], ["Si", 0.3333, 0.3333, 0.1146], ["Si", 0.5, 0.6667, 0.1146], ["Si", 0.5, 0.1667, 0.1146], ["Si", 0.6667, 0.5, 0.1146], ["Si", 0.8333, 0.8333, 0.1146], ["Si", 0.6667, 1.0, 0.1146], ["Si", 0.8333, 0.3333, 0.1146], ["Si", 0.0, 0.6667, 0.1146], ["Si", 0.0, 0.1667, 0.1146], ["C", 0.1667, 0.6667, 0.129], ["C", 0.3333, 0.0, 0.129], ["C", 0.1667, 0.1667, 0.129], ["C", 0.3333, 0.5, 0.129], ["C", 0.5, 0.8333, 0.129], ["C", 0.5, 0.3333, 0.129], ["C", 0.6667, 0.6667, 0.129], ["C", 0.8333, 0.0, 0.129], ["C", 0.6667, 0.1667, 0.129], ["C", 0.8333, 0.5, 0.129], ["C", 0.0, 0.8333, 0.129], ["C", 0.0, 0.3333, 0.129], ["Si", 0.1667, 0.6667, 0.172], ["Si", 0.3333, 0.0, 0.172], ["Si", 0.1667, 0.1667, 0.172], ["Si", 0.3333, 0.5, 0.172], ["Si", 0.5, 0.8333, 0.172], ["Si", 0.5, 0.3333, 0.172], ["Si", 0.6667, 0.6667, 0.172], ["Si", 0.8333, 0.0, 0.172], ["Si", 0.6667, 0.1667, 0.172], ["Si", 0.8333, 0.5, 0.172], ["Si", 0.0, 0.8333, 0.172], ["Si", 0.0, 0.3333, 0.172], ["C", 1.0, 0.5, 0.1862], ["C", 0.1667, 0.8333, 0.1862], ["C", 0.0, 0.0, 0.1862], ["C", 0.1667, 0.3333, 0.1862], ["C", 0.3333, 0.6667, 0.1862], ["C", 0.3333, 0.1667, 0.1862], ["C", 0.5, 0.5, 0.1862], ["C", 0.6667, 0.8333, 0.1862], ["C", 0.5, 1.0, 0.1862], ["C", 0.6667, 0.3333, 0.1862], ["C", 0.8333, 0.6667, 0.1862], ["C", 0.8333, 0.1667, 0.1862], ["Si", 1.0, 0.5, 0.2293], ["Si", 0.1667, 0.8333, 0.2293], ["Si", 0.0, 0.0, 0.2293], ["Si", 0.1667, 0.3333, 0.2293], ["Si", 0.3333, 0.6667, 0.2293], ["Si", 0.3333, 0.1667, 0.2293], ["Si", 0.5, 0.5, 0.2293], ["Si", 0.6667, 0.8333, 0.2293], ["Si", 0.5, 1.0, 0.2293], ["Si", 0.6667, 0.3333, 0.2293], ["Si", 0.8333, 0.6667, 0.2293], ["Si", 0.8333, 0.1667, 0.2293], ["C", 0.1667, 0.6667, 0.2437], ["C", 0.3333, 0.0, 0.2437], ["C", 0.1667, 0.1667, 0.2437], ["C", 0.3333, 0.5, 0.2437], ["C", 0.5, 0.8333, 0.2437], ["C", 0.5, 0.3333, 0.2437], ["C", 0.6667, 0.6667, 0.2437], ["C", 0.8333, 0.0, 0.2437], ["C", 0.6667, 0.1667, 0.2437], ["C", 0.8333, 0.5, 0.2437], ["C", 0.0, 0.8333, 0.2437], ["C", 0.0, 0.3333, 0.2437], ["H", 0.1667, 0.6667, 0.268], ["H", 0.3333, 0.0, 0.268], ["H", 0.1667, 0.1667, 0.268], ["H", 0.3333, 0.5, 0.268], ["H", 0.5, 0.8333, 0.268], ["H", 0.5, 0.3333, 0.268], ["H", 0.6667, 0.6667, 0.268], ["H", 0.8333, 0.0, 0.268], ["H", 0.6667, 0.1667, 0.268], ["H", 0.8333, 0.5, 0.268], ["H", 0.0, 0.8333, 0.268], ["H", 0.0, 0.3333, 0.268], ["Zr", 0.3109, 0.7761, 0.7564], ["O", 0.1712, 0.8366, 0.9631], ["Y", 0.8511, 0.3807, 0.9349], ["O", 0.0168, 0.6167, 0.8643], ["O", 0.9937, 0.5037, 0.661], ["O", 0.6788, 0.8117, 0.9637], ["Y", 0.5548, 0.6232, 0.7448], ["O", 0.4703, 0.9734, 0.7277], ["O", 0.4318, 0.8821, 0.7971], ["O", 0.5865, 0.7684, 0.8491], ["O", 0.668, 0.3807, 0.7795], ["O", 0.3805, 0.6646, 0.7321], ["O", 0.3409, 0.1777, 0.9617], ["O", 0.4996, 0.2042, 0.8361], ["O", 0.0699, 0.8993, 0.907], ["Zr", 0.0128, 0.2274, 0.6911], ["O", 0.0124, 0.3394, 0.8241], ["O", 0.56, 0.9749, 0.8918], ["O", 0.3654, 0.1765, 0.7808], ["O", 0.3305, 0.1594, 0.6599], ["Zr", 0.1891, 0.1234, 0.7514], ["O", 0.4746, 0.4941, 0.9639], ["O", 0.1849, 0.3348, 0.6608], ["O", 0.992, 0.9946, 0.9606], ["O", 0.9163, 0.5561, 0.729], ["Zr", 0.7595, 0.9684, 0.8679], ["O", 0.1196, 0.219, 0.781], ["Y", 0.831, 0.7752, 0.9285], ["O", 0.6478, 0.7905, 0.7824], ["O", 0.2517, 0.5544, 0.8493], ["Y", 0.4578, 0.52, 0.8695], ["O", 0.8518, 0.8123, 0.8628], ["O", 0.146, 0.5825, 0.7737], ["O", 0.4348, 0.4772, 0.7799], ["O", 0.6586, 0.3424, 0.9615], ["O", 0.8327, 0.6452, 0.9633], ["Zr", 0.6626, 0.9832, 0.7975], ["Zr", 0.5952, 0.1702, 0.8721], ["Zr", 0.7447, 0.4872, 0.6977], ["O", 0.7265, 0.2859, 0.7167], ["O", 0.4004, 0.6667, 0.9036], ["O", 0.4826, 0.1975, 0.9061], ["O", 0.012, 0.0312, 0.6615], ["O", 0.1801, 0.7623, 0.7196], ["O", 0.6779, 0.8594, 0.6639], ["O", 0.1904, 0.2581, 0.7175], ["O", 0.8426, 0.1843, 0.6609], ["O", 0.1887, 0.8877, 0.771], ["Y", 0.3933, 0.7829, 0.8611], ["O", 0.038, 0.9405, 0.7292], ["O", 0.156, 0.8087, 0.661], ["Zr", 0.5102, 0.3677, 0.8068], ["O", 0.9643, 0.1458, 0.8749], ["O", 0.2814, 0.9038, 0.862], ["Y", 0.5454, 0.198, 0.7486], ["O", 0.4863, 0.4874, 0.6612], ["Zr", 0.2621, 0.498, 0.9336], ["Y", 0.3099, 0.9691, 0.6915], ["O", 0.4926, 0.0044, 0.6614], ["Y", 0.662, 0.0542, 0.6951], ["Zr", 0.5062, 0.3733, 0.9326], ["Y", 0.2903, 0.9971, 0.9318], ["Zr", 0.0549, 0.8241, 0.8655], ["Y", 0.9006, 0.3772, 0.7562], ["O", 0.6564, 0.0586, 0.8399], ["Y", 0.0727, 0.1546, 0.8307], ["O", 0.3453, 0.6701, 0.963], ["O", 0.6353, 0.544, 0.9071], ["Y", 0.313, 0.0011, 0.8144], ["O", 0.8416, 0.186, 0.9594], ["O", 0.8, 0.3167, 0.884], ["O", 0.8555, 0.0564, 0.713], ["O", 0.0234, 0.5048, 0.9635], ["O", 0.4837, 0.9924, 0.9608], ["O", 0.3331, 0.3779, 0.9099], ["Zr", 0.15, 0.5982, 0.6914], ["O", 0.7775, 0.6905, 0.7254], ["Zr", 0.0252, 0.4345, 0.8635], ["Zr", 0.3652, 0.3193, 0.6889], ["O", 0.0446, 0.4015, 0.715], ["Y", 0.5455, 0.857, 0.9351], ["Zr", 0.7534, 0.7475, 0.8189], ["Zr", 0.9838, 0.7506, 0.7509], ["O", 0.8249, 0.6608, 0.6637], ["O", 0.3102, 0.6543, 0.6622], ["O", 0.7248, 0.1466, 0.7702], ["O", 0.3526, 0.1535, 0.7199], ["O", 0.5477, 0.4278, 0.7169], ["O", 0.158, 0.3234, 0.9627], ["Y", 0.8568, 0.8627, 0.6913], ["O", 0.8842, 0.722, 0.7905], ["O", 0.6638, 0.3501, 0.6615], ["O", 0.8362, 0.9812, 0.8207], ["O", 0.07, 0.4051, 0.9093], ["Y", 0.9906, 0.1483, 0.928], ["O", 0.3169, 0.3419, 0.8344], ["Y", 0.2327, 0.4575, 0.8002], ["O", 0.1104, 0.9725, 0.8313], ["O", 0.6241, 0.5424, 0.834], ["O", 0.7781, 0.943, 0.9129]]}, "definitions": "The barrier for holes is the channel's valence edge less the insulator's, and that for electrons is the insulator's conduction edge less the channel's. By our own rule, the glass's valence edge passes over one filled level for every 20 anions, which in oxides usually puts it 0.2 to 0.7 eV under the highest, and with nitrogen can put it further. Its conduction edge passes over up to as many empty levels that are spread over fewer than ten atoms.", "run_times": ["r²SCAN and HSE06 on the channel's crystal (8 atoms): 8 s on 16 vCPUs (Intel Xeon).", "melt, quench and vibrations of the glass with PET-MAD, 6 runs (99 atoms): 1,968 to 2,516 s each on 4 vCPUs (AMD EPYC).", "r²SCAN relaxation of the glass in the DFT code, 6 runs (99 atoms): 97 to 996 s each on 16 vCPUs (AMD EPYC, Intel Xeon).", "levels of the glass in the DFT code, once with HSE06 and twice with dielectric-dependent PBE0, 6 runs (99 atoms): 216 to 471 s each on 16 vCPUs (AMD EPYC, Intel Xeon).", "melt and quench of the insulator on the channel with PET-MAD, 10 runs (268 atoms): 637 to 2,072 s each on 16 vCPUs (AMD EPYC, Intel Xeon).", "r²SCAN relaxation of the stack in the DFT code, 10 runs (364 atoms): 155 to 815 s each on 16 vCPUs (AMD EPYC, Intel Xeon)."]}